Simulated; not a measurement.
{"formula": "Ni3P", "space_group": "I-4", "property": "the elastic constants, and the bulk, shear and Young's moduli", "method": {"name": "small strains, starting from the crystal as relaxed in revPBE", "program": "our DFT code", "run_in": "revPBE", "as_run": ["Our DFT code strained the relaxed crystal, in revPBE."], "in_general": "The cell is strained slightly along each independent direction, its atoms are relaxed, and the elastic constants are read from the stresses, in the ground state's own method and magnetic order. The moduli are Hill's means for a dense polycrystal at 0 K. They say how a perfect crystal gives at first, and nothing of when it yields or breaks. Our DFT code, VASP or ABINIT gives the forces and stresses, and our own scripts fit the constants to them. Outside our DFT code they also relax the atoms, and they correct VASP's stress for its cutoff."}, "notes": ["Our DFT code strained the relaxed crystal, in revPBE."], "structure": {"cell": {"a": 9.007, "c": 4.409}, "sites": [["Ni", "8g", 0.0326, 0.1345, 0.226], ["Ni", "8g", 0.0774, 0.6123, 0.0076], ["Ni", "8g", 0.1679, 0.7206, 0.4967], ["P", "8g", 0.0486, 0.2145, 0.7306]], "relaxed_in": "revPBE", "starting_structure": "a measured one from the Crystallography Open Database"}, "values": {"bulk_modulus_in_GPa": 190, "shear_modulus_in_GPa": 54, "Young's_modulus_in_GPa": 149}, "notes_on_the_results": {"notes": ["Elastic constants in GPa (atoms relaxed under strains of about 2%, x along a and y in the plane of a and b): C₁₁ = 246, C₁₂ = 169, C₁₃ = 157, C₃₃ = 257, C₄₄ = 58.8, C₆₆ = 70.5, C₁₆ = −2.1.", "A polycrystal, by Hill's mean: bulk modulus 190 GPa, shear modulus 54.4 GPa, Young's modulus 149 GPa, Poisson's ratio 0.37."]}, "run_times": {"this_calculation": ["Our DFT code, revPBE relaxation in a fixed cell for the elastic constants, 4 runs (16 atoms, 13×13×13 k-mesh, 5 steps): 7.7 to 32 min each on 16 vCPUs, summing to 73 min."]}}